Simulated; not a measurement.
{"formula": "PtHg2", "space_group": "P4/mmm", "property": "relaxed structure and ground state", "method": {"name": "r²SCAN", "program": "dft", "spin_orbit_shift_from": {"band gap": "r²SCAN+SOC", "formation energy": "r²SCAN+SOC"}, "in_general": "The crystal is relaxed with density functional theory in a plane-wave PAW code, using r²SCAN, a meta-GGA functional, with spin. DFT starts from a learned potential's guess (PET-MAD or PET-OMat) where that lies near the starting structure, and from the starting structure too where the guess goes far. A few collinear magnetic orders are tried wherever a moment survives, and the relaxation keeps the starting symmetry unless such an order lowers it. All this is at 0 K, for perfectly ordered crystals, without zero-point energy, spin–orbit coupling, a Hubbard U or long-range dispersion forces."}, "values": {"volume_Å3_per_atom": 22.34, "density_g_per_cm3": 14.78, "formation_energy_eV_per_atom": -0.109, "cohesive_energy_eV_per_atom": 2.31, "band_gap_eV": 0.0, "formation_energy_with_spin_orbit_eV_per_atom": -0.122, "band_gap_with_spin_orbit_eV": 0.0, "magnetic_order": "none"}, "structure": {"cell": {"a": 4.765, "c": 2.951}, "sites": [["Pt", "1a", 0, 0, 0], ["Hg", "2e", 0, 0.5, 0.5]], "relaxed_in": "r²SCAN", "starting_structure": "a measured one from the Crystallography Open Database", "before_relaxation": {"space_group": "P4/mmm", "cell": {"a": 4.687, "c": 2.913}, "sites": [["Pt", "1a", 0, 0, 0], ["Hg", "2e", 0, 0.5, 0.5]]}}, "measured": ["Measured at an unlisted temperature: a = 4.687 Å and c = 2.913 Å (Monatshefte für Chemie 84, 211, 1953; COD 1523216). The relaxed volume is 4.7% larger."], "notes_on_the_results": {"notes": ["Relaxed PtHg₂: space group P4/mmm, 3 atoms in the primitive cell, 22.34 Å³ per atom, 14.78 g/cm³", "Neighbours: Pt has 8 Hg at 2.80 Å and 2 Pt at 2.95 Å. Hg has 4 Pt at 2.80 Å and 6 Hg (2 at 2.95 and 4 at 3.37 Å).", "Formation energy: −0.109 eV per atom, from fcc Pt (space group Fm-3m) and solid Hg (space group R-3m).", "Magnetism: no moments. No lower state came from starting with parallel spins.", "Band gap (r²SCAN): none, so it is a metal. The density of states at the Fermi level, averaged over about 0.1 eV, is 0.30 per eV per atom.", "In r²SCAN it is a metal with spin–orbit coupling and without it. The coupling hardly changes the density of states at the Fermi level.", "In r²SCAN the coupling lowers the formation energy by 0.013 eV per atom, to −0.122."]}, "run_times": {"this_calculation": ["r²SCAN single point, 4 runs (3 atoms): from 3 s (504 k-points, light settings) to 11 s (504 k-points, spin-polarised, light settings) on 4 vCPUs, summing to 29 s.", "r²SCAN relaxation (3 atoms, 576 k-points, 5 steps): 39 s on 4 vCPUs (Intel Xeon).", "r²SCAN relaxation (3 atoms, 3,000 k-points, 6 steps): 13 s on 16 vCPUs (AMD EPYC).", "r²SCAN single point with band energies (3 atoms, 648 k-points, bands at 301 k-points): 18 s on 4 vCPUs (Intel Xeon).", "r²SCAN single point with density of states (3 atoms, 2,000 k-points): 20 s on 4 vCPUs (Intel Xeon).", "r²SCAN+SOC single point with density of states (3 atoms, 2,000 k-points): 34 s on 16 vCPUs (Intel Xeon).", "Together these used 20 vCPU-minutes."]}}